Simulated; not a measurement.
{"formula": "NiP3O9", "space_group": "Pbcm", "property": "effective masses", "method": {"name": "r²SCAN+U without spin–orbit coupling or phonons, as the bare bands' conductivity masses, averaged over each edge's carriers at 300 K", "program": "The DFT code and BoltzTraP2 26.3.1"}, "notes": ["A carrier's mass is the harmonic mean over directions.", "The distance to the next band is the least at one k-point, among the states within 0.1 eV of the edge.", "The moments are held in their order, which a real crystal may have lost at 300 K. Another order, even of nearly the same energy, can halve or double a heavy mass.", "Values are capped at 50 mₑ. A heavier mass is only rough, and the interpolation's noise can make it far too light.", "These masses can depend strongly on the U, and with the same U two codes differed by a quarter in one of our tests. Real carriers in such a crystal may hop as small polarons, which are left out.", "The remaining notes are on the crystal's structure and ground state.", "In our tests on oxides, the gap in r²SCAN with a U missed measured ones by 0.5 eV on average, and was about as often too wide as too narrow.", "r²SCAN+U can choose the wrong magnetic order, or give one to a crystal that really has none."], "caution": "Some of these results are doubtful; see the notes after them.", "values": {"electron_mass_mₑ": "over 50", "electron_masses_by_direction_mₑ": {"along b": "over 50", "along a": "over 50", "along c": "over 50"}, "electron_density_of_states_mass_mₑ": 30, "effective_density_of_conduction_states_at_300_K_per_cm3": 4.2e+21, "distance_to_the_next_conduction_band_of_its_spin_eV": 0.0, "hole_mass_mₑ": 4.6, "hole_masses_by_direction_mₑ": {"along a": 3.1, "along c": 3.2, "along b": 41}, "hole_density_of_states_mass_mₑ": 4.9, "effective_density_of_valence_states_at_300_K_per_cm3": 2.7e+20, "distance_to_the_next_valence_band_of_its_spin_eV": 0.0}, "structure": {"cell": {"a": 4.932, "b": 11.71, "c": 12.825}, "sites": [["Ni", "4a", 0, 0, 0], ["P", "4c", 0.2241, 0.25, 0], ["P", "8e", 0.5089, 0.5832, 0.1334], ["O", "4d", 0.3936, 0.1004, 0.25], ["O", "8e", 0.0662, 0.152, 0.5437], ["O", "8e", 0.2142, 0.5605, 0.1283], ["O", "8e", 0.3113, 0.5053, 0.5829], ["O", "8e", 0.4242, 0.2073, 0.0884]], "relaxed_in": "r²SCAN+U (U = 2.4 eV on Ni)", "starting_structure": "a calculated one from the Alexandria database"}, "ground_state": {"method": "r²SCAN+U", "program": "dft", "energy_above_hull_meV_per_atom": 56, "magnetic_order": "antiferromagnetic"}, "notes_on_the_results": {"notes": ["Electrons: 160 mₑ along b, 180 along a and 1500 along c, with a harmonic mean of 240. Their density-of-states mass, with all bands and valleys, is 30.2 mₑ. Four bands of one spin meet at the edge, to within 5 meV.", "The gap of these bands, 0.91 eV, is well under HSE06's, 2.47, but HSE06 can overstate the gaps of such compounds, so either may be the nearer.", "The magnetic cell is twice as large as the crystal's primitive cell. That folds the bands, so the next band can be the same one, brought from another wavevector.", "A check of the slopes at some points suggests that the interpolation makes the electrons about 10% too heavy."], "on_the_method": {"known_error": "We have no test on magnets or on bands as narrow as its electrons' and holes', whose masses depend strongly on the functional and the U, and whose real carriers often hop as small polarons."}}, "run_times": {"this_property": ["r²SCAN+U single point with band energies, 10 runs (104 atoms, 36 k-points, spin-polarised): from 79 s (bands at 2 k-points) to 8.4 min (bands at 108 k-points) on 16 vCPUs (AMD EPYC), summing to 61 min.", "BoltzTraP2, band interpolation and Boltzmann transport (104 atoms, 32 bands, 125 irreducible k-points): 4 s on 4 vCPUs (AMD EPYC).", "Together these used 16 vCPU-hours."]}}